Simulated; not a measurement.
{"formula": "CaMo2Ge2C", "space_group": "P4/mmm", "property": "Bader charges", "method": {"name": "r²SCAN, with Bader's analysis of the density", "program": "our DFT code", "known_error": "In our tests on over 100 crystals, our DFT code's and VASP's mean charges of an element differed by 0.01 e in the median, and by about 0.3 e at most, in perchlorates, where our DFT code's match a calculation with all the electrons."}, "notes": ["A Bader charge is not an oxidation state: in a salt it's usually smaller, and in an alloy it also counts how the atoms share the space.", "Our own script averages the atoms' charges, and gives any maximum of the density on a bond between two like atoms of a non-metal or metalloid to those atoms.", "Electrons between the atoms, as in an electride, count as an atom's unless the density has a maximum there."], "structure": {"cell": {"a": 4.196, "c": 5.658}, "sites": [["Ca", "1a", 0, 0, 0], ["Mo", "2e", 0, 0.5, 0.5], ["Ge", "2h", 0.5, 0.5, 0.2178], ["C", "1b", 0, 0, 0.5]], "relaxed_in": "r²SCAN", "starting_structure": "a calculated one from the Alexandria database"}, "values": {"mean_charges_e": {"Ca": 1.43, "Mo": 0.73, "Ge": -0.71, "C": -1.48}, "mean_basin_volumes_Å3": {"Ca": 13.4, "Mo": 15.4, "Ge": 21.5, "C": 12.2}}, "ground_state": {"method": "r²SCAN", "program": "our DFT code", "energy_above_hull_meV_per_atom": 79, "magnetic_order": "none"}, "run_times": {"this_property": ["Our DFT code, r²SCAN single point with Bader charges (6 atoms, 864 k-points): 25 s on 4 vCPUs (Intel Xeon)."]}}